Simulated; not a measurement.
{"step": "NH2N* → NH2* + N*", "face": "Ni(111)", "about": "Part of a network of reactions for the thermal atomic layer deposition of Ni on itself. The slab was cut from the crystal at rev-vdW-DF2's lattice (a = 3.497 Å), and is 6.1 Å thick, with its lowest 50% of atoms held. It's a magnet in rev-vdW-DF2, with up to 0.7 μB on an atom, and the learned potentials that proposed its structures take no spin. In rev-vdW-DF2's tests of this slab with Cl, CO and an adatom, a finer k-mesh than the energies' moved an energy of adsorption by up to 0.01 eV (0.8%), a wider cell (where the site was the same) by 0.007 eV (0.4%), and more held layers by 0.01 eV (0.6%), where the percentages are of those energies' mean size. r²SCAN+rVV10 makes the clean slab a stronger magnet than rev-vdW-DF2 does (0.81 μB an atom against 0.65), and can stand apart on it: counted from CH₄ and H₂, it puts a C atom 0.48 eV higher, against at most 0.13 on the pure metals without spin.", "method": "Plane-wave PAW DFT in our DFT code. rev-vdW-DF2 made the structures and vibrations, from starts that learned potentials proposed, and r²SCAN+rVV10, optB88-vdW and RPBE are single points on those structures. optB88-vdW is close kin to rev-vdW-DF2, so their agreement shows little, and RPBE has no dispersion, so it binds large fragments too weakly. A star marks what is adsorbed. Each fragment is alone in its cell on a clean face, where a film that grows is crowded and rough. Energies are electronic, with no zero-point energy unless they say so. The slab is Ni64, with its lowest 32 atoms held, in a cell of 0.85 nm² by 22.5 Å, with a dipole correction. Its k-mesh is 2×2 shifted for structures and 3×3 shifted for energies, which are extrapolated from a Gaussian smearing of 0.2 eV. Each energy had a search for lower electronic states. rev-vdW-DF2's also tested for a magnet, and the other methods have spin only where it found one. Wavenumbers are with the slab held still, so by the reduced mass the stretch of a bond to one of its atoms is too low, by up to about half where that atom is much the lighter. Reactants and products are each at their lowest found, and apart, from runs that aren't among those timed here. Atoms count as bonded within 1.22 times the sum of their covalent radii plus 0.1 Å, and hollows of different stacking aren't told apart.", "search": "The learned potential PET-MAD began 18 scans and 40 guesses with the bonds half made, and refined the lowest, which it also tried at 24 other places. Another learned potential climbed from 32 copies of the lowest tops. DFT tried 4 of the lowest paths, and a lower one may exist. Moves between sites and conformers are taken to be faster than the step. One calculator jumped between all these structures, which is the likely cause of any warning on its trajectory's energy.", "known_errors": ["Against 15 barriers of small molecules on Ru, Rh, Ir and NiAl, derived from measurements (three are those of functionals that match molecular beams, one of them RPBE), the mean absolute error was 0.41 eV (46% of the mean size) in rev-vdW-DF2, 0.50 (55%) in r²SCAN+rVV10, 0.35 (39%) in optB88-vdW and 0.16 (18%) in RPBE. On average rev-vdW-DF2 put the 7 from the gas 0.56 eV (77%) too low, the 5 splittings on the surface 0.29 eV (31%) too low and the 3 recombinations 0.28 eV (22%) too high. In rev-vdW-DF2, 29 differences between them of over 0.2 eV (0.87 on average) were 58% off, and 86% had the right sign. So rev-vdW-DF2 missed our pass mark (0.2 eV and 25%, with differences under 50% off and 85% right in sign). RPBE met it. Trends between faces are barely tested. No measured case had a halogen, a precursor or a large ligand, or was on Mo or a silicide.", "A random 162 steps were searched again on PET-MAD alone, about three times as hard and from another seed. In rev-vdW-DF2 its top was over 0.1 eV lower (about 14% of a typical barrier) in 24, and that much higher in 11. Only 10 of the lower ones were converged saddles that lead to the products, and those were at most 0.5 eV lower.", "As a test of the program alone, VASP made r²SCAN+rVV10 single points on the same structures for 1099 steps of smaller fragments without spin. Its barriers differed from our DFT code's by a mean 0.004 eV (0.6% of their mean size), and by at most 0.03."], "outcome": "The top is a saddle that was converged on DFT's forces, with a negative curvature along its mode. DFT relaxations from its two sides gave the structures before and after it. Those could stop at 0.05 eV/Å, so either may be a shelf and no true minimum.", "top_above_the_reactants_eV": {"rev-vdW-DF2": 0.85, "r²SCAN+rVV10": 0.84, "optB88-vdW": 0.82, "RPBE": 0.96, "range": "0.14 eV, 16% of their mean size (0.03 eV without RPBE)"}, "reaction_energy_eV": {"rev-vdW-DF2": -0.82, "r²SCAN+rVV10": -0.97, "optB88-vdW": -0.85, "RPBE": -0.68, "range": "0.29 eV, 35% of their mean size (0.15 eV without RPBE)", "signs": "agree"}, "rates": {"about": "By transition-state theory, at kT/h over the highest in free energy of the top and the two sides, with no tunnelling, diffusion or count of equivalent paths. Where two fragments meet, a constant is per site, and is to be multiplied by both coverages. The adsorbate's atoms vibrate harmonically on a rigid slab, with imaginary modes and those under 50 cm⁻¹ raised to that, which understates the entropy of what is loosely bound.", "°C": [200, 300, 400], "forward": {"rev-vdW-DF2_zero_point_change_to_the_top_eV": -0.05, "rev-vdW-DF2_prefactor_over_the_top_at_300_°C_per_s": "1.9e+12", "log10_rate_constant_per_s": {"rev-vdW-DF2": [3.7, 5.2, 6.3], "r²SCAN+rVV10": [3.9, 5.3, 6.4], "optB88-vdW": [4.0, 5.5, 6.5], "RPBE": [2.5, 4.3, 5.5], "range": [1.5, 1.2, 1.0], "range_without_RPBE": [0.3, 0.3, 0.2]}}, "backward": {"rev-vdW-DF2_zero_point_change_to_the_top_eV": -0.03, "rev-vdW-DF2_prefactor_over_the_top_at_300_°C_per_s": "1.1e+13", "log10_rate_constant_per_s": {"rev-vdW-DF2": [-4.6, -1.4, 0.7], "r²SCAN+rVV10": [-5.9, -2.6, -0.2], "optB88-vdW": [-4.5, -1.4, 0.8], "RPBE": [-4.2, -1.1, 1.0], "range": [1.7, 1.5, 1.2], "range_without_RPBE": [1.4, 1.2, 1.0]}}}, "in_rev-vdW-DF2": {"apart": {"NH2N*": "N to 3 Ni", "NH2*": "N to 2 Ni", "N*": "N to 3 Ni"}, "along_the_path": {"before": {"eV_against_the_top_on_the_structures_mesh": -0.75, "parting_N1–N2_Å": 1.35, "bonded": "N to 3 Ni"}, "top": {"eV_against_the_top_on_the_structures_mesh": 0.0, "parting_N1–N2_Å": 1.84, "bonded": "N to 3 Ni; N to 1 Ni"}, "after": {"eV_against_the_top_on_the_structures_mesh": -1.67, "parting_N1–N2_Å": 4.04, "bonded": "N to 3 Ni; N to 2 Ni"}}, "at_the_top": {"bonds_to_the_slab_Å": {"N1–Ni(s)": [1.78, 1.78, 1.96], "N2–Ni(s)": [1.91]}, "own_bonds_Å": {"N2–H3": 1.02, "N2–H4": 1.02}, "bader_charge_e": -0.7, "bader_charges_e": {"N1": -0.67, "N2": -0.8, "H3": 0.38, "H4": 0.38}, "work_function_eV": {"clean": 5.33, "with_it": 4.66}, "d_band_centre_of_the_bonded_atoms_when_clean_eV": -1.46, "moment_of_the_cell_μB": {"clean": 41.45, "with_it": 40.02}, "largest_move_of_a_slab_atom_Å": 0.22, "wavenumbers_cm-1": "446i 167 196 410 483 514 599 737 805 1468 3332 3443", "structure_Å": "N1 0.00 0.00 1.16; N2 1.45 -0.84 1.92; H3 1.85 -0.10 2.50; H4 1.01 -1.56 2.50; Ni(s) -0.33 -1.32 0.00; Ni(s) -1.47 0.85 0.18; Ni(s) 0.98 0.94 0.00; Ni(s) 2.19 -1.27 0.22"}}, "run_times": ["a search for a fragment's poses with the learned potential PET-MAD (68 atoms): 148 s on 16 vCPUs (AMD EPYC).", "a search for a step's saddles with the learned potential PET-MAD (68 atoms): 1,987 s on 16 vCPUs (Intel Xeon).", "rev-vdW-DF2 search for a saddle and its ends in our DFT code, with the learned potential PET-MAD choosing the steps, 2 runs (68 atoms): 1,101 to 2,460 s each on 16 vCPUs (AMD EPYC, Intel Xeon).", "rev-vdW-DF2 relaxation of a slab in our DFT code (64 atoms): 78 s on 16 vCPUs (AMD EPYC).", "rev-vdW-DF2 single point on a slab in our DFT code, with a search for lower electronic states, 3 runs (64 to 68 atoms): 145 to 333 s each on 16 vCPUs (AMD EPYC, Intel Xeon).", "r²SCAN+rVV10 single point on a slab in our DFT code, with a search for lower electronic states, 2 runs (64 to 68 atoms): 550 to 1,351 s each on 16 vCPUs (Intel Xeon).", "optB88-vdW single point on a slab in our DFT code, with a search for lower electronic states, 2 runs (64 to 68 atoms): 158 to 315 s each on 16 vCPUs (AMD EPYC).", "RPBE single point on a slab in our DFT code, with a search for lower electronic states, 2 runs (64 to 68 atoms): 316 to 423 s each on 16 vCPUs (Intel Xeon).", "searches for saddles and their ends with a learned potential, and not DFT (68 atoms): 15 s on one shared H100.", "rev-vdW-DF2 force constants of an adsorbate by finite differences in our DFT code (68 atoms): 413 s on 16 vCPUs (AMD EPYC)."]}